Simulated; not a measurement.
{"formula": "Ca2P2Se6", "space_group": "P2_1/c", "property": "electric field gradients and quadrupole couplings", "method": {"name": "r²SCAN", "program": "dft", "known_error": "In our tests on 74 crystals, 83 quadrupole couplings of various elements lay typically 10% from the measured ones, and within 25% four times in five, though small ones can be far off."}, "notes": ["The gradients are for atoms at rest. Vzz is the tensor's principal value of largest size. A coupling is the size of eQVzz/h, for the isotope's tabulated quadrupole moment Q (Stone, IAEA, INDC(NDS)-0833, 2021). A site's number counts its element's sites in the structure's order.", "The remaining notes are on the crystal's structure and ground state.", "The gap in r²SCAN is typically 20 to 30% too narrow, by our tests."], "caution": "Some of these results are doubtful; see the notes after them.", "values": {"sites": {"Ca": {"Vzz_1e21_V_per_m2": -1.13, "asymmetry": 0.78, "Vzz_axis": "at 43° to its shortest bond (to Se)", "isotope": "43Ca", "quadrupole_coupling_size_MHz": 1.12, "highest_NQR_line_MHz": 0.224}, "P": {"Vzz_1e21_V_per_m2": 0.3, "asymmetry": 0.81}, "Se1": {"Vzz_1e21_V_per_m2": 45.6, "asymmetry": 0.02}, "Se2": {"Vzz_1e21_V_per_m2": 45.8, "asymmetry": 0.12}, "Se3": {"Vzz_1e21_V_per_m2": 47.2, "asymmetry": 0.16}}}, "structure": {"cell": {"a": 6.897, "b": 7.575, "c": 11.697, "beta": 124.04}, "sites": [["Ca", "4e", 0.2145, 0.1154, 0.2529], ["P", "4e", 0.1289, 0.6064, 0.0636], ["Se", "4e", 0.0947, 0.1898, 0.9352], ["Se", "4e", 0.2737, 0.7011, 0.9493], ["Se", "4e", 0.3877, 0.0127, 0.7631]], "relaxed_in": "r²SCAN", "starting_structure": "a measured one from the Crystallography Open Database"}, "ground_state": {"method": "r²SCAN", "program": "dft", "energy_above_hull_meV_per_atom": 0, "magnetic_order": "none"}, "notes_on_the_results": {"notes": ["Where the asymmetry is near 1, Vzz's sign and axis say little.", "The remaining notes are on the crystal's structure and ground state.", "Learned potentials relaxed some other structures of this formula and put them higher, and DFT didn't calculate them, so one may still be lower."]}, "run_times": {"this_property": ["r²SCAN single point with electric field gradients (20 atoms, 90 k-points): 15 s on 16 vCPUs (Intel Xeon)."]}}